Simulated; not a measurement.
{"formula": "TlAgMnBr5", "space_group": "C2/c", "property": "orbital make-up of the electronic states", "method": {"name": "r²SCAN+U+rVV10 (U = 1.7 eV on Mn), with Löwdin's projections of the states", "program": "our DFT code", "known_error": "In our tests on eleven compounds of Cr to Ni, VASP's U, which acts on other orbitals than our DFT code's, gave the d states 1 to 9 points more of the valence edge, in one made the lowest empty state another band's, and moved the d states' centre up by up to 0.4 eV and the anion's p down by up to 0.6 in the five where those were compared, while another choice of orbitals often changes a share by 10 to 60% of itself."}, "notes": ["Our DFT code projects the states on free atoms' orbitals, made orthogonal by Löwdin's method, and our own script averages over energy, so counts and shares are approximate.", "A shell's centre is the mean energy of the middle 80% of its filled states, over all its element's atoms, and its marks are the means around their 10% and 90% points. Its count includes its share of the bonds, so a formally empty shell has one too.", "Energies are from the Fermi level, and states are counted down to −12 eV, or −17 for Tl 6s, Tl 6p and Br 4p. A shell may have gaps between its marks, so its centre is a mean and needn't be a level. Weight in a distant band can pull a mark far out, and the centre too.", "The U lowers the filled states of the shell that it acts on and raises the empty ones, so these figures depend on its size.", "Densities of states are of both spins, and are converged to about 5%, except beside narrow peaks and in dips. Those at the Fermi level are averaged over about 0.1 eV, so beside a steep edge they take in its tail.", "The rest of the states lies in shells that aren't named, such as most elements' outer s, or in no orbital, as between the atoms. Most metals' empty p shells aren't projected on, so their neighbours' counts and shares take in part of that weight.", "These states are calculated without spin–orbit coupling, which would split Br 4p and Tl 6p.", "The remaining notes are on the crystal's structure and ground state.", "r²SCAN+U+rVV10 can choose the wrong magnetic order, or give one to a crystal that really has none."], "caution": "The crystal's structure or ground state is in some doubt; see the notes after the results.", "structure": {"cell": {"a": 8.216, "b": 12.592, "c": 9.852, "beta": 108.49}, "sites": [["Tl", "4e", 0, 0.3312, 0.25], ["Ag", "4e", 0, 0.6674, 0.25], ["Mn", "4a", 0, 0, 0], ["Br", "4e", 0, 0.0691, 0.25], ["Br", "8f", 0.0799, 0.1996, 0.5779], ["Br", "8f", 0.1798, 0.4577, 0.9551]], "relaxed_in": "r²SCAN+U+rVV10 (U = 1.7 eV on Mn)", "starting_structure": "a calculated one from the Alexandria database"}, "values": {"filled_shells": {"Tl 6s": {"electrons_per_atom": 2.0, "centre_eV": -3.48, "lower_mark_eV": -4.7, "upper_mark_eV": -0.5}, "Tl 6p": {"electrons_per_atom": 0.8, "centre_eV": null, "lower_mark_eV": null, "upper_mark_eV": -1.1}, "Ag 4d": {"electrons_per_atom": 9.7, "centre_eV": -2.82, "lower_mark_eV": -4.0, "upper_mark_eV": -1.0}, "Mn 3d": {"electrons_per_atom": 5.2, "centre_eV": -3.74, "lower_mark_eV": -4.6, "upper_mark_eV": -1.5}, "Br 4p": {"electrons_per_atom": 5.5, "centre_eV": -2.06, "lower_mark_eV": -4.2, "upper_mark_eV": -0.5}}, "states_at_the_fermi_level_per_eV_per_atom": 0.28, "mean_states_per_eV_per_atom_in_ranges_from_the_fermi_level": {"−1.5 to 0 eV": 1.17, "−0.3 to 0 eV": 0.76, "0 to 0.3 eV": 0.2, "0 to 1.5 eV": 0.084}, "shares_at_the_fermi_level_percent": {"Br 4p": 72, "Ag 4d": 14, "Mn 3d": 10, "Tl 6s": 1, "the rest": 2}, "states_at_the_fermi_level_per_eV_per_atom_of_its_element": {"Tl 6s": 0.025, "Tl 6p": 0.007, "Ag 4d": 0.32, "Mn 3d": 0.23, "Br 4p": 0.32}}, "ground_state": {"method": "r²SCAN+U+rVV10", "program": "our DFT code", "energy_above_hull_meV_per_atom": 95, "magnetic_order": "ferromagnetic"}, "notes_on_the_results": {"notes": ["Part of Tl 6p lies far down, among the s bands, which pull its lower mark down to −14.5 eV, and can pull its centre too, which comes out at −4.45 eV, so neither is given as a value.", "Within 1.5 eV of the Fermi level the density of states, per eV and atom and averaged over about 0.1 eV, is highest (1.65) at −1.15 eV. Within 1.5 eV of the Fermi level it is lowest (0.000) at the upper end of that range.", "The remaining notes are on the crystal's structure and ground state.", "The electrons with a U may settle in several states, and this is the lowest that a search found in this cell.", "The crystal comes out as a metal with its U, which suits insulators: a U favours moments, and an order of charges or orbitals that would open a gap can be missed."]}, "run_times": {"this_property": ["Our DFT code, r²SCAN+U+rVV10 single point with density of states (16 atoms, 144 k-points, 700-point k-mesh for the density of states, spin-polarised): 4.9 min on 16 vCPUs (Intel Xeon)."]}}